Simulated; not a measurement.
{"material": "Cmcm TaB(001) on C2/m CuAl(11-2)", "family": "joints between two conductors", "design": {"substrate": "CuAl", "film": "TaB", "fit": 1}, "method": "One abrupt interface between two stoichiometric slabs in vacuum, at 0 K, with the film strained to the substrate. Indices are on the axes of each space group's standard setting. Each crystal was relaxed beforehand in r²SCAN+rVV10 in VASP. The learned potential PET-MAD ranked its faces and endings, and with D3 chose the arrangement, and but for magnetic metals and some other magnets set the film's thinning and inner displacements and each slab's far face, which DFT holds as they are. r²SCAN+rVV10 in our DFT code (PAW, 480 eV, dipole correction) relaxed up to 6 Å on each side of the interface, and the same atoms of each slab alone, for up to three pairs of endings. The values are those of the pair with the highest work of separation less the cost of its two cuts, which is the potential's less what the bare slabs gain in DFT.", "check_against_measurements": {"summary": "The works were compared with published values for 30 pairs. The 6 pairs of solid elements, whose values rest on estimated surface energies, were 0.27 J/m² off (root mean square), but the 24 of a metal on a carbide, nitride or boride, mostly measured as liquid drops and then raised by 28% (the median by which the solid metals' calculated surface energies exceed their liquids' measured surface tensions), were 1.3 J/m² too high on average, and their differences hardly beat predicting none (1.15 against 1.26 J/m²). The work functions of 41 faces, nearly all of elements, were 0.31 eV off, and 0.11 eV too low on average. Works between other compounds, and the distance, are unchecked. About a fifth of the library was added after this comparison: most of its magnets, ordered alloys and semimetals, every crystal of over 24 atoms, and those with Pr, Nd or a noble gas.", "properties": {"work of separation": {"bar": "missed, with an error in a change of 1.18 J/m², against a bar of 0.45 and 1.44 for predicting no change", "least_change_taken_as_resolved": "1.45 J/m²"}, "contact potential": {"bar": "missed, with an error in a change of 0.41 eV, against a bar of 0.30 and 0.82 for predicting no change", "least_change_taken_as_resolved": "0.45 eV"}}}, "warnings": ["Nothing tests how far the two crystals would react in time, or whether this interface could be grown. Other faces, endings or oxygen contents can give very different values."], "caution": "Some of these results are doubtful; see the notes after them.", "substrate": {"formula": "CuAl", "space_group": "C2/m", "lattice_lengths_A": [11.932, 4.062, 6.834], "face": "(11-2)", "cells_in_the_ending": 1, "outer_planes_before_relaxing": "Cu, CuAl at 0.6 Å, CuAl₂ at 1.1 Å, CuAl at 1.5 Å", "on_the_relaxed_bare_face": "each element's outermost atom lies at a depth of 0.0 Å for Cu and 0.5 Å for Al", "bare_work_function_eV": 4.39}, "film": {"formula": "TaB", "space_group": "Cmcm", "lattice_lengths_A": [3.273, 8.664, 3.15], "face": "(001)", "cells_in_the_ending": 1, "outer_planes_before_relaxing": "TaB, TaB at 1.6 Å", "on_the_relaxed_bare_face": "each element's outermost atom lies at a depth of 0.0 Å for Ta and 0.0 Å for B", "note": "The lattice lengths are the unstrained crystal's, and the bare levels the strained film's.", "bare_work_function_eV": 3.73}, "fit": "4 cells of TaB(001) on 1 of CuAl(11-2), with [100] along [1-10], in 53.8 Å² and 114 atoms; the film is strained by −1.5% and −3.7% in the plane and +1.4% along its normal", "values": {"work_of_separation_J_per_m2": 4.01, "shortest_distance_across_A": 2.13, "contact_potential_eV": -0.67}, "standard_errors": {"work_of_separation_J_per_m2": 0.05, "contact_potential_eV": 0.01, "shortest_distance_across_A": 0.04}, "definitions": {"work_of_separation_J_per_m2": "The energy to part the interface into two relaxed slabs, with the film still strained.", "shortest_distance_across_A": "The shortest distance between an atom of the substrate and one of the film.", "contact_potential_eV": "The film's work function less the substrate's, on the bare faces that join.", "standard_errors": "Rough allowances for tied endings, a field in a slab, charge in r²SCAN's bands or a semimetal's gap on the k-mesh. They aren't statistical, and leave out the method's own error."}, "search": ["the learned potential PET-MAD, with D3's dispersion, relaxed 48 placings of 3 pairs of endings, and has a work of separation of 4.29 J/m² for this one", "CuAl ends, before relaxing and in one cell of its face, in Cu, CuAl at 0.6 Å, CuAl₂ at 1.1 Å, CuAl at 1.5 Å", "TaB ends, before relaxing and in one cell of its face, in TaB, TaB at 1.6 Å"], "other_endings": ["in the same DFT with CuAl ending in CuAl, CuAl₂ at 0.6 Å, CuAl at 0.9 Å, CuAl at 1.4 Å, which ranks 0.10 J/m² behind: contact potential −0.68 eV and work of separation 3.91 J/m², with a bare work function of 4.41 eV for CuAl and B–Cu nearest across (its joined cell's furthest atom, of Al, moved 1.21 Å; less sure, for a rearranged joined cell and the start of a reaction or of mixing)", "in the same DFT with CuAl ending in Cu, Cu at 0.6 Å, CuAl at 1.1 Å, CuAl₂ at 1.7 Å, which ranks 0.34 J/m² behind: contact potential −0.68 eV and work of separation 3.82 J/m², with a bare work function of 4.41 eV for CuAl and B–Cu nearest across (its joined cell's furthest atom, of Cu, moved 2.39 Å; less sure, for a rearranged joined cell and a rearranged bare slab)", "another pair of endings ties with the first, in this ranking or in the potential's alone, so its values could have come first"], "bonding": "shortest distance across 2.13 Å (B–Cu, the film's atom first); contacts within 1.17 times their covalent radii and 0.7 Å of both atoms' shortest: B–Cu 7.4 per nm² at 2.13–2.44 Å, B–Al 11.2 per nm² at 2.20–2.30 Å, Ta–Cu 14.9 per nm² at 2.57–3.14 Å, Ta–Al 26.0 per nm² at 2.71–3.40 Å", "structure": {"cell_A": [[6.302, 0.0, 0.0], [0.01, 8.536, 0.0], [0.0, 0.0, 38.4]], "symbols": "Cu Al Al Cu Al Cu Al Al Cu Cu Cu Al Al Cu Al Cu Al Al Cu Cu Cu Al Al Cu Al Cu Al Al Cu Cu Cu Al Al Cu Al Cu Al Al Cu Cu Cu Al Al Cu Al Cu Al Al Cu Cu Ta B Ta B Ta B Ta B Ta B Ta B Ta B Ta B Ta B Ta B Ta B Ta B Ta B Ta B Ta B Ta B Ta B Ta B Ta B Ta B Ta B Ta B Ta B Ta B Ta B Ta B Ta B Ta B Ta B Ta B Ta B Ta B", "substrate_atoms": 50, "positions_from_the_learned_potential_A": [[1.86, 1.14, 7.27], [1.26, 7.36, 7.61], [1.71, 3.49, 7.65], [3.21, 5.74, 7.71], [3.76, 8.29, 7.61], [3.95, 2.25, 7.98], [5.29, 4.32, 8.06], [6.08, 1.04, 8.41], [5.33, 6.81, 8.55], [1.04, 5.39, 9.02], [3.12, 4.08, 9.66], [2.36, 1.5, 9.74], [3.1, 6.58, 10.01], [4.49, 0.14, 10.15], [4.89, 2.65, 10.31], [5.31, 5.14, 10.52], [0.38, 7.29, 10.57], [1.13, 3.74, 10.98], [0.33, 1.22, 11.06], [2.39, 8.35, 11.61], [4.43, 6.98, 12.13], [3.64, 4.46, 12.16], [4.41, 0.92, 12.55], [5.76, 3.05, 12.67], [6.2, 5.56, 12.83], [0.32, 8.07, 12.99], [1.67, 1.66, 13.12], [2.45, 6.66, 13.51], [1.67, 4.14, 13.53], [3.72, 2.76, 14.12], [5.76, 1.37, 14.57], [4.94, 7.25, 14.63], [5.74, 3.89, 15.07], [0.78, 6.02, 15.13], [1.05, 8.43, 15.53], [1.65, 2.37, 15.48], [3.12, 4.73, 15.46], [3.68, 0.79, 15.75], [2.99, 7.07, 16.08], [5.2, 5.88, 16.82], [0.99, 4.32, 16.86], [6.11, 1.89, 17.04], [1.06, 6.65, 17.68], [1.94, 0.72, 17.73], [1.92, 3.28, 18.74], [3.22, 5.15, 17.9], [3.47, 7.53, 18.6], [5.17, 3.57, 18.66], [3.63, 2.81, 16.96], [5.67, 8.28, 18.05], [0.4, 7.64, 31.13], [0.39, 5.01, 31.06], [5.12, 5.81, 29.59], [5.13, 8.29, 29.53], [0.4, 7.58, 27.95], [0.4, 5.08, 27.95], [5.12, 5.8, 26.36], [5.13, 8.3, 26.36], [0.4, 7.58, 24.77], [0.39, 5.08, 24.78], [5.12, 5.81, 23.18], [5.12, 8.31, 23.18], [0.4, 7.59, 21.58], [0.37, 5.09, 21.62], [5.18, 5.86, 19.93], [5.11, 8.31, 20.08], [1.97, 3.37, 31.13], [1.96, 0.74, 31.06], [0.39, 1.55, 29.59], [0.4, 4.02, 29.53], [1.97, 3.31, 27.95], [1.97, 0.81, 27.95], [0.39, 1.54, 26.36], [0.39, 4.03, 26.36], [1.97, 3.31, 24.77], [1.97, 0.81, 24.77], [0.39, 1.53, 23.17], [0.39, 4.03, 23.19], [1.97, 3.3, 21.58], [1.98, 0.85, 21.55], [0.37, 1.49, 19.95], [0.39, 4.08, 20.13], [3.55, 7.64, 31.13], [3.55, 5.01, 31.06], [1.97, 5.81, 29.59], [1.98, 8.29, 29.53], [3.55, 7.58, 27.95], [3.55, 5.08, 27.95], [1.97, 5.8, 26.36], [1.98, 8.3, 26.36], [3.55, 7.58, 24.77], [3.55, 5.08, 24.78], [1.97, 5.8, 23.19], [1.98, 8.31, 23.18], [3.54, 7.58, 21.57], [3.57, 5.11, 21.58], [1.94, 5.79, 20.08], [1.96, 8.32, 20.04], [5.12, 3.37, 31.13], [5.12, 0.74, 31.06], [3.54, 1.55, 29.59], [3.55, 4.02, 29.53], [5.12, 3.31, 27.95], [5.12, 0.81, 27.95], [3.54, 1.54, 26.36], [3.55, 4.03, 26.36], [5.12, 3.31, 24.77], [5.12, 0.81, 24.77], [3.54, 1.54, 23.17], [3.55, 4.04, 23.19], [5.11, 3.3, 21.56], [5.11, 0.84, 21.57], [3.58, 1.5, 19.89], [3.54, 4.11, 20.07]], "relaxed_positions_A": [[1.86, 1.14, 7.27], [1.26, 7.36, 7.61], [1.71, 3.49, 7.65], [3.21, 5.74, 7.71], [3.76, 8.29, 7.61], [3.95, 2.25, 7.98], [5.29, 4.32, 8.06], [6.08, 1.04, 8.41], [5.33, 6.81, 8.55], [1.04, 5.39, 9.02], [3.12, 4.08, 9.66], [2.36, 1.5, 9.74], [3.1, 6.58, 10.01], [4.49, 0.14, 10.15], [4.89, 2.65, 10.31], [5.31, 5.14, 10.52], [0.38, 7.29, 10.57], [1.13, 3.74, 10.98], [0.33, 1.22, 11.06], [2.39, 8.35, 11.61], [4.43, 6.98, 12.13], [3.64, 4.46, 12.16], [4.41, 0.92, 12.55], [5.76, 3.05, 12.67], [6.2, 5.56, 12.83], [0.32, 8.07, 12.99], [1.67, 1.66, 13.12], [2.45, 6.66, 13.51], [1.67, 4.14, 13.53], [3.69, 2.72, 14.11], [5.74, 1.24, 14.7], [4.95, 7.29, 14.68], [5.74, 3.74, 14.98], [0.76, 6.02, 15.2], [1.01, 8.45, 16.01], [1.65, 2.32, 15.47], [2.87, 4.7, 15.6], [3.61, 0.86, 15.92], [3.0, 7.06, 16.05], [5.09, 5.46, 16.53], [0.71, 3.87, 16.97], [5.8, 1.67, 17.44], [0.88, 6.24, 17.71], [2.01, 1.62, 17.95], [2.1, 4.03, 18.85], [3.46, 5.84, 18.12], [3.67, 8.27, 18.61], [5.29, 4.14, 18.73], [3.81, 3.08, 17.05], [6.79, 8.36, 18.8], [0.52, 8.34, 31.28], [0.52, 5.71, 31.21], [5.24, 6.52, 29.74], [5.25, 8.99, 29.68], [0.52, 8.28, 28.1], [0.52, 5.78, 28.1], [5.24, 6.51, 26.51], [5.25, 9.0, 26.51], [0.52, 8.29, 24.9], [0.52, 5.78, 24.92], [5.24, 6.51, 23.31], [5.25, 9.0, 23.31], [0.52, 8.3, 21.69], [0.51, 5.79, 21.74], [5.27, 6.51, 20.09], [5.24, 9.01, 20.12], [2.09, 4.08, 31.28], [2.09, 1.44, 31.21], [0.51, 2.25, 29.74], [0.52, 4.72, 29.68], [2.09, 4.01, 28.1], [2.09, 1.51, 28.1], [0.51, 2.24, 26.51], [0.52, 4.74, 26.51], [2.09, 4.02, 24.9], [2.09, 1.52, 24.91], [0.51, 2.23, 23.3], [0.51, 4.74, 23.32], [2.1, 4.01, 21.71], [2.1, 1.52, 21.67], [0.5, 2.24, 20.11], [0.52, 4.78, 20.23], [3.67, 8.34, 31.28], [3.67, 5.71, 31.21], [2.09, 6.52, 29.74], [2.1, 8.99, 29.68], [3.67, 8.28, 28.1], [3.67, 5.78, 28.1], [2.09, 6.51, 26.51], [2.1, 9.0, 26.51], [3.67, 8.29, 24.9], [3.67, 5.78, 24.92], [2.1, 6.51, 23.31], [2.1, 9.0, 23.3], [3.67, 8.28, 21.68], [3.68, 5.79, 21.72], [2.08, 6.52, 20.18], [2.1, 9.02, 20.1], [5.24, 4.08, 31.28], [5.24, 1.44, 31.21], [3.66, 2.25, 29.74], [3.67, 4.72, 29.68], [5.24, 4.01, 28.1], [5.24, 1.51, 28.1], [3.66, 2.24, 26.51], [3.67, 4.74, 26.51], [5.24, 4.02, 24.9], [5.24, 1.52, 24.91], [3.66, 2.23, 23.29], [3.67, 4.74, 23.32], [5.24, 4.01, 21.7], [5.24, 1.52, 21.69], [3.7, 2.21, 20.06], [3.68, 4.8, 20.18]], "largest_force_eV_per_A": 0.022}, "notes_on_the_results": {"warnings": ["The joined cell has rearranged, moving an atom of Cu in CuAl by 2.3 Å, and another search could end elsewhere."]}, "run_times": ["structure search with the learned potential PET-MAD and D3 (114 atoms): 238 s on 16 vCPUs (AMD EPYC).", "r²SCAN+rVV10 relaxation of a slab in our DFT code, 7 runs (50 to 114 atoms): 48 to 1,351 s each on 16 vCPUs (AMD EPYC, Intel Xeon).", "r²SCAN+rVV10 single point of a slab in our DFT code, 7 runs (50 to 114 atoms): 61 to 504 s each on 16 vCPUs (Intel Xeon)."]}